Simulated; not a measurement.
{"subject": "Diffusion of one Bi adatom on Si(100)-(2×1), with one OH and one H on each dimer, and every OH on the same side of the row", "series": ["Adatoms on Si(100)-(2×1), with one OH and one H on each dimer, and every OH on the same side of the row, in which the adatom changes"], "substrate": "The cell has H₂₄O₄Si₅₆ and one adatom, in 10.87 × 10.87 Å at 90°, and is 26.5 Å high. The slab was cut from the bulk crystal, with 7 atomic layers and an H-capped back. The lowest 2 layers and their H are held. The best arrangements from annealing with the learned potential PET-MAD-S were at most 0.01 eV lower in DFT. Its lattice constants are r²SCAN+rVV10's. The clean slab was relaxed in each semilocal method, also from one random shake, which found nothing lower by over 0.02 eV.", "method": {"r²SCAN+rVV10": "Plane-wave PAW in the DFT code, with a cutoff of 570 eV (the middle of a smooth one), 2 × 2 k-points shifted off Γ, Gaussian smearing of 0.01 eV extrapolated to zero, and a dipole correction. Spin is collinear, with a free moment. Each site and saddle is converged to 0.03 eV/Å on DFT's own forces, and each saddle's DFT curvature along its path is negative or nearly zero, unless a doubt says otherwise. Forces had an SCF tolerance of 1e-6 eV an atom, which is looser than the default. Each energy had the default, and the program's search for lower electronic states.", "rev-vdW-DF2": "Converged in the same way in the same cell, with a cutoff of 510 eV. Its points began at r²SCAN+rVV10's, and it had no search of its own for other sites or paths.", "PBEsol": "Converged in the same way in the same cell, with a cutoff of 510 eV. r²SCAN+rVV10's points didn't give its barriers, so it had a search of its own, from those paths.", "HSE06+D3(BJ)": "Single points on r²SCAN+rVV10's structures, at 510 eV, with the search for lower electronic states. D3 has its published weights, under which its coefficients can jump along a path, so the barriers are HSE06's without it. Only each route's highest saddle was repeated.", "search": "The learned potential PET-MAD-S v1.6.0, corrected to this case's 291 r²SCAN+rVV10 points, proposed the structures. From 25 unlike places it found 36 sites and traced 204 paths between sites. Exchange with the surface's atoms isn't covered. Every energy here is DFT's, but which sites a saddle joins, and the stability of each point in other directions, rest on that corrected potential. Two uncorrected potentials also relaxed starts on and between the surface's caps. DFT tried 3 proposals of theirs, which gave no site under the lowest until then. Routes that stop at a minimum beneath the surface weren't sought.", "left_out": "The energies have no zero-point or thermal part, and no spin–orbit coupling. The cell is neutral, and the surface has no defects but those named."}, "known_errors": ["Against 87 measured barriers on flat faces, mostly of metals, r²SCAN+rVV10's median error is 26% (0.08 eV), more often too high than too low, which misses our mark of 20%. Between cases that share an adatom or a substrate and differ by over 0.1 eV, it has the right order in 169 of 186 pairs, with a mean error of 47% of the mean difference. The measurements have errors too, and those of different laboratories sometimes differ severalfold. Only 9 of them aren't on metals (Ge(001), Si(001), TiO2(110), graphene), and there the median error is 31% (0.09 eV), or 26% in PBEsol.", "Against 26 measured adsorption energies of metal atoms, nearly all on metals, r²SCAN+rVV10's median error is 26% (0.53 eV; always guessing the measured median gives 15%), and it binds too strongly in 21. That misses our mark of 10%.", "A harder search from other starts, begun on another potential, was made for 19 random cases of this sort (4 slower ones, on the less symmetric faces above all, had not ended, and may do worse). It changed 1 of 18 barriers by over 0.03 eV (+0.12 eV), and 3 more had a value in only one of the searches. Rearranged structures are only met by chance, and it met one over 0.1 eV below the usual search's lowest in 4 of those cases. In one its lowest site was 0.1 eV (3%) lower.", "Thicker or wider slabs of this sort weren't tried with an adatom."], "meanings": "An adsorption energy is from the clean slab and the free atom, and is negative where the atom binds. A barrier for hopping is the highest saddle on the lowest route that was found from the adatom's lowest site to a copy of it, less that site's energy. A structure counts as rearranged, and not as a site, if an atom of the slab has left its place, or if the adatom lies over 2 Å below where it would touch the slab from above (by covalent radii). The capping O isn't counted in that height, so a site may lie between the caps or under them. At a site no such O has come off the slab. Hydrogen isn't counted in that height, and at a site the hydrogens may have turned, and one may have left its atom, by up to 4.2 Å.", "doubts": ["Some of these results are doubtful; see the notes after them."], "energies_eV": {"barrier for hopping, in any other direction": {"r²SCAN+rVV10": 2.059, "rev-vdW-DF2": 1.907, "PBEsol": 1.653, "HSE06": 2.003}, "adsorption energy": {"r²SCAN+rVV10": -1.747, "rev-vdW-DF2": -1.898, "PBEsol": -1.867, "HSE06+D3(BJ)": -1.961}, "adsorption energy in a structure with a surface bond to H opened": {"r²SCAN+rVV10": -1.108, "rev-vdW-DF2": -1.34, "PBEsol": -1.386}}, "not_found": ["r²SCAN+rVV10 has no barrier for hopping in the easiest direction, as it didn't converge on a saddle at the top of the path.", "PBEsol has no barrier for hopping in the easiest direction, as its search was stopped before it had converged both the site and the saddle."], "agreement_between_methods": ["The adsorption energy spans 0.214 eV among these 4 methods, or 11% of their mean size.", "The adsorption energy in a structure with a surface bond to H opened spans 0.278 eV among these 3 methods, or 22% of their mean size.", "They agree on the sign of each energy that more than one of them gives."], "rates_per_second": {"about": "At 25, 100, 250 and 400 °C, for crossing one copy of that saddle from the site that its barrier counts from, by transition-state theory with no tunnelling or recrossing. The prefactors haven't been checked against measurements, and an error of 0.1 eV in a barrier changes a rate 49-fold at 25 °C and 5.6-fold at 400 °C.", "hopping, in any other direction": {"prefactor": "6.2e12, 7.8e12, 1.1e13, 1.4e13 (assumed to be kT/h, so these rates may be tenfold off or more)", "r²SCAN+rVV10": "9.7e-23, 1.2e-15, 1.6e-7, 5.4e-3", "rev-vdW-DF2": "3.6e-20, 1.4e-13, 4.6e-6, 7.4e-2", "PBEsol": "7.1e-16, 3.7e-10, 1.3e-3, 5.9e0", "HSE06": "8.6e-22, 6.9e-15, 5.5e-7, 1.4e-2", "fastest_over_slowest": "7.3e6, 3.0e5, 8.2e3, 1.1e3"}}, "routes_in_r²SCAN+rVV10": {"barrier for hopping, in any other direction": "The route runs across the dimer rows. On the corrected potential the route has 9 moves, of 0.1, 1.8, 0.1, 0.1, 0.2, 0.2, 2.2, 4.1 and 0.1 Å, and advances by (5.5, -5.4) Å. A move of under 0.3 Å is the surface's own rearrangement, such as a dimer's flip."}, "sites_and_saddles_in_r²SCAN+rVV10": {"lowest site": {"nearest_neighbours_A": "1 Si at 2.65, 1 Si at 2.66", "height_over_the_clean_slab's_outermost_atom_A": -0.05, "most_displaced_atom_of_the_slab_but_any_H_that_keeps_its_bond": "O, by 1.62 Å, with its neighbours 1 H at 0.96, 1 Si at 1.67 Å", "adatom's_Bader_charge_e": -0.03, "adatom's_Hirshfeld_moment_muB": 0.76, "cell's_moment_muB": 1.0, "highest_filled_and_lowest_empty_level_at_the_sampled_k_points_from_the_vacuum_eV": {"r²SCAN+rVV10": [-4.82, -3.83], "HSE06+D3(BJ)": [-5.07, -3.67]}, "atoms_around_the_adatom_A": "Bi 0.00 0.00 0.00; Si 1.33 -1.34 -1.86; Si -1.36 1.36 -1.84; H 2.25 -2.26 -1.13; O -2.33 2.46 -1.03; H 1.05 3.57 0.15; H -3.04 2.10 -0.50; Si 2.66 0.07 -3.19; Si -0.08 -2.67 -3.19; Si 0.03 2.71 -3.17; Si -2.70 -0.03 -3.19"}, "saddle of the hop in another direction": {"energy_over_the_lowest_site_eV": 2.059, "nearest_neighbours_A": "1 H at 2.07, 1 Si at 2.78, 1 Si at 2.88", "height_over_the_clean_slab's_outermost_atom_A": 0.45, "most_displaced_atom_of_the_slab_but_any_H_that_keeps_its_bond": "O, by 0.88 Å", "adatom's_Bader_charge_e": 0.06, "adatom's_Hirshfeld_moment_muB": 0.48, "cell's_moment_muB": 1.0, "highest_filled_and_lowest_empty_level_at_the_sampled_k_points_from_the_vacuum_eV": {"r²SCAN+rVV10": [-4.47, -3.81], "HSE06+D3(BJ)": [-4.71, -3.67]}, "adatom's_rough_share_of_the_motion_along_the_path": 0.33, "atoms_around_the_adatom_A": "Bi 0.00 0.00 0.00; H 1.12 -1.30 -1.15; Si 0.73 -0.73 -2.59; Si -1.09 1.07 -2.44; O -1.94 1.96 -1.27; H -2.74 1.53 -0.96; H -3.27 -1.28 -0.31"}, "other site 1": {"energy_over_the_lowest_site_eV": 0.034, "nearest_neighbours_A": "1 Si at 2.65, 1 Si at 2.66", "height_over_the_clean_slab's_outermost_atom_A": -0.04, "most_displaced_atom_of_the_slab_but_any_H_that_keeps_its_bond": "O, by 1.65 Å, with its neighbours 1 H at 0.96, 1 Si at 1.67 Å", "adatom's_Bader_charge_e": 0.02, "adatom's_Hirshfeld_moment_muB": 0.78, "cell's_moment_muB": 1.0, "highest_filled_and_lowest_empty_level_at_the_sampled_k_points_from_the_vacuum_eV": {"r²SCAN+rVV10": [-4.87, -3.79]}, "atoms_around_the_adatom_A": "Bi 0.00 0.00 0.00; Si 1.30 -1.35 -1.88; Si -1.39 1.33 -1.84; H 2.22 -2.28 -1.13; O -2.39 2.41 -1.06; H -3.06 2.03 -0.48; Si 0.01 2.68 -3.17; Si 2.65 0.03 -3.20; Si -0.09 -2.71 -3.20; Si -2.71 -0.06 -3.20"}, "other site 2": {"energy_over_the_lowest_site_eV": 0.038, "nearest_neighbours_A": "2 Si at 2.65", "height_over_the_clean_slab's_outermost_atom_A": -0.03, "most_displaced_atom_of_the_slab_but_any_H_that_keeps_its_bond": "O, by 1.34 Å, with its neighbours 1 H at 0.96, 1 Si at 1.66 Å", "adatom's_Bader_charge_e": 0.02, "adatom's_Hirshfeld_moment_muB": 0.77, "cell's_moment_muB": 1.0, "highest_filled_and_lowest_empty_level_at_the_sampled_k_points_from_the_vacuum_eV": {"r²SCAN+rVV10": [-5.01, -3.97]}, "atoms_around_the_adatom_A": "Bi 0.00 0.00 0.00; Si 1.30 -1.33 -1.88; Si -1.40 1.36 -1.79; O -2.37 2.23 -0.76; H 2.23 -2.27 -1.17; H -3.70 -0.86 0.08; Si 2.62 0.09 -3.20; Si -0.12 -2.65 -3.20; Si -0.03 2.72 -3.16"}, "structure with a surface bond to H opened": {"found": "Apart from the search, by a relaxation that began with the atom inside such a bond. Here one Si–H bond has gone from 1.49 to 3.23 Å, with that H 1.80 Å from the adatom. Any other method relaxed this structure.", "nearest_neighbours_A": "1 H at 1.80, 1 Si at 2.66", "height_over_the_clean_slab's_outermost_atom_A": 0.43, "most_displaced_atom_of_the_slab_but_any_H_that_keeps_its_bond": "H, by 2.05 Å, with its neighbours 1 Bi at 1.80 Å", "adatom's_Hirshfeld_moment_muB": 0.84, "atoms_around_the_adatom_A": "Bi 0.00 0.00 0.00; H 0.89 1.53 0.36; Si -0.57 0.87 -2.44; O 2.64 -2.46 -0.90; H 3.21 -1.85 -0.42; H -2.92 -2.20 -1.06; Si -1.51 -0.90 -3.68"}}, "in_the_other_searches": {"PBEsol": {"lowest site": {"nearest_neighbours_A": "2 Si at 2.64", "size_of_the_adatom's_moment_muB": 0.71}}}, "clean_surface": {"band_edges_on_a_Γ_centred_2x2_mesh_from_the_vacuum_eV": {"r²SCAN+rVV10": [-4.86, -3.55], "HSE06+D3(BJ)": [-5.15, -3.41]}, "the_same_at_the_k_points_of_the_adatom's_runs,_which_can_miss_the_edges": {"r²SCAN+rVV10": [-4.92, -3.38], "HSE06+D3(BJ)": [-5.21, -3.23]}}, "free_atom": {"moment_muB": {"r²SCAN+rVV10": 3.0, "rev-vdW-DF2": 3.0, "PBEsol": 3.0, "HSE06+D3(BJ)": 3.0}}, "notes_on_the_results": {"doubts": ["The search's lowest site opens no bond of the surface's caps. A separate start, with the atom inside one of the surface's bonds to H, ended with one Si–H bond open, 0.64 eV higher in r²SCAN+rVV10. That is only a local minimum, and other such structures, which can be far lower, weren't sought.", "In r²SCAN+rVV10 and HSE06 a saddle lies above the free atom, so the atom may leave the surface before it makes that hop.", "The search in r²SCAN+rVV10 and PBEsol ended with a site or path that DFT hadn't converged and that might change a barrier.", "The search in r²SCAN+rVV10 and PBEsol stopped at its limit of paths or time, with rival routes untraced, so a barrier may be too high.", "The separate search in PBEsol gave a lower barrier for hopping in any other direction. Its saddle isn't quite r²SCAN+rVV10's, so the difference may be a missed path's, and not the functional's."]}, "run_times": ["r²SCAN+rVV10 relaxation of a clean slab (84 atoms): 84 s on 16 vCPUs (AMD EPYC).", "search for sites and paths on the learned potential PET-MAD-S v1.6.0 (85 atoms): 2,384 s on 8 vCPUs (AMD EPYC).", "r²SCAN+rVV10 single points that steer the search in the DFT code, 53 runs (85 atoms): 89 to 454 s each on 16 vCPUs (AMD EPYC, AMD EPYC 9755, Intel Xeon, Intel Xeon 6975P-C, Intel Xeon Platinum 8488C).", "search for sites and paths on the learned potential PET-MAD-S v1.6.0, corrected to the DFT points so far, 18 runs (85 atoms): 1,905 to 10,307 s each on 16 vCPUs (AMD EPYC, Intel Xeon).", "r²SCAN+rVV10 points that settle a minimum, and its search for lower states, in the DFT code, 5 runs (85 atoms): 450 to 976 s each on 16 vCPUs (AMD EPYC, Intel Xeon).", "r²SCAN+rVV10 points that settle a saddle, and its search for lower states, in the DFT code, 6 runs (85 atoms): 220 to 944 s each on 16 vCPUs (AMD EPYC, Intel Xeon).", "search for sites between the caps, on the learned potential PET-MAD-S v1.6.0 (85 atoms): 252 s on 16 vCPUs (AMD EPYC).", "search for sites between the caps, on the learned potential PET-OMat-S v1.0.0 (85 atoms): 189 s on 16 vCPUs (Intel Xeon).", "r²SCAN+rVV10 points that settle a saddle, and its search for lower states, in the DFT code, 15 runs (85 atoms): 39 to 132 s each on one H100.", "r²SCAN+rVV10 points that settle a minimum, and its search for lower states, in the DFT code, 6 runs (85 atoms): 35 to 79 s each on one H100.", "r²SCAN+rVV10 single points that steer the search in the DFT code, 21 runs (85 atoms): 12 to 37 s each on one H100.", "r²SCAN+rVV10 single point of a clean slab, with the search for lower states, in the DFT code (84 atoms): 50 s on 16 vCPUs (AMD EPYC).", "r²SCAN+rVV10 states of a free atom in the DFT code (1 atoms): 66 s on 8 vCPUs (AMD EPYC).", "r²SCAN+rVV10 single point of a clean slab, for its band edges, in the DFT code (84 atoms): 11 s on one H200.", "rev-vdW-DF2 relaxation of a clean slab, 2 runs (84 atoms): 27 to 84 s each on 16 vCPUs (AMD EPYC).", "rev-vdW-DF2 points that settle a minimum, and its search for lower states, in the DFT code, 3 runs (85 atoms): 48 to 59 s each on one H100.", "PBEsol relaxation of a clean slab, 2 runs (84 atoms): 25 to 59 s each on 16 vCPUs (AMD EPYC, Intel Xeon).", "PBEsol points that settle a minimum, and its search for lower states, in the DFT code, 6 runs (85 atoms): 26 to 78 s each on one H100.", "rev-vdW-DF2 single point of a clean slab, with the search for lower states, in the DFT code (84 atoms): 55 s on 16 vCPUs (AMD EPYC).", "rev-vdW-DF2 states of a free atom in the DFT code (1 atoms): 38 s on 8 vCPUs (AMD EPYC).", "rev-vdW-DF2 points that settle a saddle, and its search for lower states, in the DFT code (85 atoms): 87 s on one H100.", "PBEsol single point of a clean slab, with the search for lower states, in the DFT code (84 atoms): 62 s on 16 vCPUs (AMD EPYC).", "PBEsol states of a free atom in the DFT code (1 atoms): 16 s on 8 vCPUs (AMD EPYC).", "PBEsol points that settle a saddle, and its search for lower states, in the DFT code, 16 runs (85 atoms): 27 to 104 s each on one H100.", "search for sites and paths on the learned potential PET-OMAD-S v1.0.0, corrected to the DFT points so far, 5 runs (85 atoms): 5,078 to 8,495 s each on 16 vCPUs (AMD EPYC, Intel Xeon).", "PBEsol single points that steer the search in the DFT code, 40 runs (85 atoms): 11 to 42 s each on one H100.", "HSE06+D3(BJ) single point of a clean slab, with the search for lower states, in the DFT code (84 atoms): 31 s on one H100.", "HSE06+D3(BJ) states of a free atom in the DFT code (1 atoms): 33 s on 8 vCPUs (AMD EPYC).", "HSE06+D3(BJ) single point of a clean slab, for its band edges, in the DFT code (84 atoms): 13 s on one H100.", "HSE06+D3(BJ) single points, with the search for lower states, in the DFT code (85 atoms): 72 s on one H100."]}